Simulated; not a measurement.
{"formula": "BaZnFeF7", "space_group": "P2_1/c", "property": "effective masses", "method": {"name": "r²SCAN+U without spin–orbit coupling or phonons, as the bare bands' conductivity masses, averaged over each edge's carriers at 300 K", "program": "The DFT code and BoltzTraP2 26.3.1"}, "notes": ["A carrier's mass is the harmonic mean over directions.", "The distance to the next band is the least at one k-point, among the states within 0.1 eV of the edge.", "The moments are held in their order, which a real crystal may have lost at 300 K. Another order, even of nearly the same energy, can halve or double a heavy mass.", "Values are capped at 50 mₑ. A heavier mass is only rough, and the interpolation's noise can make it far too light.", "These masses can depend strongly on the U, and with the same U two codes differed by a quarter in one of our tests. Real carriers in such a crystal may hop as small polarons, which are left out.", "Coordinates of k are in the reciprocal axes of the conventional cell.", "The remaining notes are on the crystal's structure and ground state.", "In our tests on five chlorides and bromides, the gap in r²SCAN with a U was up to 1.5 eV too narrow. We have tested no fluoride, whose gap may be several eV too narrow.", "r²SCAN+U can choose the wrong magnetic order, or give one to a crystal that really has none."], "caution": "Some of these results are doubtful; see the notes after them.", "structure": {"cell": {"a": 5.573, "b": 9.926, "c": 9.554, "beta": 92.85}, "sites": [["Ba", "4e", 0.2394, 0.1813, 0.0015], ["Zn", "4e", 0.2006, 0.6027, 0.8102], ["Fe", "4e", 0.3028, 0.609, 0.1877], ["F", "4e", 0.0239, 0.7095, 0.247], ["F", "4e", 0.1104, 0.5412, 0.6255], ["F", "4e", 0.1338, 0.0509, 0.6278], ["F", "4e", 0.2433, 0.6917, 0.001], ["F", "4e", 0.3864, 0.0572, 0.3783], ["F", "4e", 0.3904, 0.5404, 0.367], ["F", "4e", 0.4779, 0.7222, 0.7474]], "relaxed_in": "r²SCAN+U (U = 2.5 eV on Fe)", "starting_structure": "a measured one from the Crystallography Open Database"}, "values": {"electron_mass_mₑ": "over 50", "electron_masses_by_direction_mₑ": {"at 5° from [10−1]": "over 50", "at 24° from the normal to the bc plane": "over 50", "along b": "over 50"}, "electron_density_of_states_mass_mₑ": 43, "effective_density_of_conduction_states_at_300_K_per_cm3": 7e+21, "conduction_bottom_at": "zone-boundary point k = (0, 0.5, 0)", "distance_to_the_next_conduction_band_of_its_spin_eV": 0.0, "hole_mass_mₑ": 23, "hole_masses_by_direction_mₑ": {"at 14° from the normal to the ab plane": 10, "along b": "over 50", "at 14° from a": "over 50"}, "hole_density_of_states_mass_mₑ": 15, "effective_density_of_valence_states_at_300_K_per_cm3": 1.5e+21, "valence_top_at": "zone-boundary point k = (0.5, 0.5, 0)", "distance_to_the_next_valence_band_of_its_spin_eV": 0.0}, "ground_state": {"method": "r²SCAN+U", "program": "dft", "energy_above_hull_meV_per_atom": 0, "magnetic_order": "antiferromagnetic", "kind_of_order_is_decided_in_this_method": false}, "notes_on_the_results": {"notes": ["The conduction band comes within 0.02 eV of its bottom at the zone-boundary point k = (0.5, 0.5, 0) too.", "Electrons, whose edge lies at the zone-boundary point k = (0, 0.5, 0): 580 mₑ at 5° from [10−1], 1100 at 24° from the normal to the bc plane and 4600 along b, with a harmonic mean of 1000. Their band comes within 0.02 eV of that edge at the zone-boundary point k = (0.5, 0.5, 0), where the gap counts as direct. Their density-of-states mass, with all bands and valleys, is 42.8 mₑ. At the edge's own wavevector, the next band of its spin lies 0.02 eV higher. Among the states within 0.1 eV of the edge, that vertical distance falls to zero.", "Holes, whose edge lies at the zone-boundary point k = (0.5, 0.5, 0): 10.0 mₑ at 14° from the normal to the ab plane, 58 along b and 63 at 14° from a, with a harmonic mean of 22.6. Their density-of-states mass, with all bands and valleys, is 15.4 mₑ. At the edge's own wavevector, the next band of its spin lies 0.06 eV lower. Among the states within 0.1 eV of the edge, that vertical distance falls to zero.", "HSE06 puts the conduction bottom at Γ, so the electrons' masses may differ from these.", "HSE06 puts the valence top at Γ, so the holes' masses may differ from these.", "The remaining notes are on the crystal's structure and ground state.", "The magnetic order is undecided, since the lowest states are too close to rank with confidence."], "on_the_method": {"known_error": "We have no test on magnets or on bands as narrow as its electrons' and holes', whose masses depend strongly on the functional and the U, and whose real carriers often hop as small polarons."}}, "run_times": {"this_property": ["r²SCAN+U single point with band energies, 7 runs (40 atoms, 84 k-points, spin-polarised): from 64 s (bands at 1 k-point) to 5.9 min (bands at 160 k-points) on 16 vCPUs (AMD EPYC), summing to 29 min.", "BoltzTraP2, band interpolation and Boltzmann transport (40 atoms, 24 bands, 184 irreducible k-points): 8 s on 4 vCPUs (AMD EPYC).", "Together these used 7.8 vCPU-hours."]}}